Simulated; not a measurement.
{"what": "Modifying a surface, as before an etch: added O, on 4H-SiC(0001), with one H on each top Si atom", "coverage": "12 O atoms in the cell, which is 12.2 per nm², or 1 for each (1×1) cell of the unreconstructed face", "series": "The coverage changes, through 1, 2, 6, 12 and 24 in the cell.", "method": "Plane-wave PAW DFT in our DFT code, with a smooth cutoff centred on 570 eV, a Γ-centred 3×3 mesh, a dipole correction, and Gaussian smearing of 0.02 eV, extrapolated to zero. Slabs and gases were relaxed in r²SCAN+rVV10. RPBE, rev-vdW-DF2 and HSE06 are single points on the r²SCAN+rVV10 structures and lattice, and of those only rev-vdW-DF2 has dispersion. The cell keeps the untreated lattice, so a modified layer can be strained. Energies have no zero-point, thermal or spin–orbit terms, and none is a barrier. Each slab's energy had a search for lower electronic states, spin-polarised ones included (a lighter one in HSE06). Each gas is the lowest of a few shapes, in each functional's own lowest spin, which needn't be the measured ground state.", "starting_surface": "C₄₈H₂₄Si₄₈, over 98.3 Å². The slab was cut from the bulk crystal, with 4 bilayers and an H-capped back. The lowest bilayer and its H are held. It ends on a hexagonally stacked bilayer, which is one of this polytype's two sorts of terrace.", "search": "Basin hopping with short anneals, on the learned potentials PET-MAD-XS and PET-MAD-S (1.6), which have no spin, tried 26,920 structures, with the added atoms on the surface, in its bonds and beneath it. From the lowest, 200 more were tried on another learned potential. The lowest structures from other starting surfaces and at a neighbouring coverage (after a further search) were also tried here, first on a learned potential. The surface's own atoms could move, but none was added or lost. A structure didn't count if a molecule had come off, if two like added atoms had bonded, if one lay among the held atoms, or if it stood over 6 Å above the starting top. DFT calculated 10 of them and relaxed 4, with PET-MAD-S choosing the optimiser's steps. The lowest in this cell needn't be the real surface's form, nor one that it can reach.", "known_errors": "This kind's check against measurements passed for structures, and missed for energies and levels. In r²SCAN+rVV10, 25 bond lengths of adatoms on metals, Si and Ge were off by a mean 1.3% (0.03 Å), and the commonest site was right in all 30 layers, though for I on Ni(100) the lowest structure was a rebuilt one, and not the measured overlayer. It overbound H, O, Cl and I on metals by a mean 12% of the bond to the free atom (0.41 eV in 14 cases, against a mark of 8%), and by 28% in the four with a halogen. On those 14, rev-vdW-DF2 erred by 12% and RPBE by 5%. They take the lowest calculated coverage, which can be below the measured one. In r²SCAN+rVV10, eight changes of a work function, ionisation energy or electron affinity were off by a mean 38% (0.51 eV, against a mark of 25%), and 11 of 12 measured signs were right. The largest error was 87% (2.6 eV), for O on diamond, where the search found a rebuilt layer that the real surface needn't have. No binding energy was checked on a semiconductor. Against nine measured enthalpies of reactions among main-group gases, the bare electronic energies were off by a mean 2% (0.16 eV) in r²SCAN+rVV10, 8% in RPBE, 5% in rev-vdW-DF2 and 2% in HSE06. Against four of tungsten's fluorides, which also lack spin–orbit coupling, r²SCAN+rVV10 overbound by a mean 7% (0.9 eV). Removal energies haven't been checked against measurements, and aren't etch rates. They can jump by several eV between coverages, with how well the hole heals. Of about 1,600 whose remaining atoms another calculation also reached, a fifth were over 10% lower with the rest in its lowest known form. RPBE's removal energies can be far below the others'. In one test each on Si, TiN and HfO₂, relaxing the slabs in RPBE at its own volume raised them by 1, 5 and 19% (up to 0.65 eV), which closed under a fifth of that difference. A second search, twice as hard and from another seed, ended over 0.05 eV a cell above or below the first in 3 of 78 plain overlayers, and in 33 of 76 rebuilt layers. Those 33 differed by a median 3% of the mean reaction energy (0.04 eV), and four by over 10%. On the same structures and one k-point, VASP differed from our DFT code by a mean 0.7% in both 173 reaction energies (0.01 eV) and 100 removal energies (0.03 eV). Lower structures can still have been missed. A rebuilt layer's shift of levels depends on the structure that its search ended in, which all the methods share. In 76 such layers a second search moved it by a mean 22% (0.24 eV) in r²SCAN+rVV10, and by up to 2 eV, with a change of sign. It moved 78 plain overlayers' shifts by a mean 4%, and seven of those by 0.05 to 0.5 eV.", "lowest_structure_in_r²SCAN+rVV10": "Back bonds broken in the cell: 48. Added atoms that lie beneath a neighbour: 12. Atoms other than H, N, O, S and halogens that lie over 1.2 Å from the starting places that they best match: 24 C (up to 2.6 Å; 12 lifted by over 1.5 Å, and at most 1.9) and 24 Si (up to 1.8 Å). With so many moved, another matching of the atoms could give far fewer broken and new bonds. New bonds among the surface's own atoms: 36 C–Si. The added atoms have parted a group of 24 of its own atoms from the rest, so which atom came from where is unsure.", "reaction_energies_eV (negative is downhill)": [{"reaction": "1/2 O₂(g) → O(surface)", "mean_from_the_starting_surface": {"r²SCAN+rVV10": -4.51, "RPBE": -3.8, "rev-vdW-DF2": -4.23, "HSE06": -4.28}, "methods_on_its_sign": "they agree", "mean_from_6_to_12_in_the_cell": {"r²SCAN+rVV10": -5.15, "RPBE": -4.31, "rev-vdW-DF2": -4.81, "HSE06": -4.88}}, {"reaction": "O(g) → O(surface)", "mean_from_the_starting_surface": {"r²SCAN+rVV10": -7.34, "RPBE": -6.7, "rev-vdW-DF2": -7.31, "HSE06": -6.99}, "methods_on_its_sign": "they agree"}, {"reaction": "H₂O(g) → O(surface) + H₂(g)", "mean_from_the_starting_surface": {"r²SCAN+rVV10": -2.02, "RPBE": -1.44, "rev-vdW-DF2": -1.81, "HSE06": -1.66}, "methods_on_its_sign": "they agree"}], "taking_off_an_atom": {"about": "The energy to take one atom of the surface into the gas, alone or with ligands from within 5 Å. PET-MAD-S ranked up to 12 unlike atoms that have enough within that reach, mostly with only their own and the nearest others, and DFT relaxed what the easiest of those left behind. That had no further search, so each value is an upper bound on its reaction's energy in this cell. A lone atom was taken from a modified site. Bonds and moves are net changes, since a like atom can drop into the hole. Only these products were tried.", "from_this_surface": [{"leaves_as": "Si(g)", "its_unpaired_electrons_in_r²SCAN+rVV10": 2, "energy_eV": {"r²SCAN+rVV10": 12.96, "RPBE": 11.79, "rev-vdW-DF2": 12.51, "HSE06": 12.84}, "methods_on_the_sign": "they agree", "bonds_cut": {"C–Si": 3, "Si–O": 1}, "net_bonds_gained_by_the_rest": {"C–O": 1}, "atoms_tried": 1, "largest_move_of_the_rest_Å": 1.56}, {"leaves_as": "SiO(g)", "its_unpaired_electrons_in_r²SCAN+rVV10": 0, "energy_eV": {"r²SCAN+rVV10": 11.4, "RPBE": 9.7, "rev-vdW-DF2": 10.8, "HSE06": 11.3}, "methods_on_the_sign": "they agree", "bonds_cut": {"C–Si": 3, "Si–O": 1}, "its_ligands": "It had 1 of its 1 ligand already.", "atoms_tried": 1, "largest_move_of_the_rest_Å": 0.48}, {"leaves_as": "CO₂(g)", "its_unpaired_electrons_in_r²SCAN+rVV10": 0, "energy_eV": {"r²SCAN+rVV10": 9.33, "RPBE": 7.08, "rev-vdW-DF2": 8.25, "HSE06": 8.7}, "methods_on_the_sign": "they agree", "bonds_cut": {"C–Si": 3, "C–H": 1, "Si–O": 4}, "net_bonds_gained_by_the_rest": {"Si–Si": 2, "Si–H": 1}, "its_ligands": "It had none of its 2 ligands, and took 2 from other atoms.", "atoms_tried": 1, "largest_move_of_the_rest_Å": 1.0}], "from_the_starting_surface": [{"leaves_as": "SiH(g)", "its_unpaired_electrons_in_r²SCAN+rVV10": 1, "energy_eV": {"r²SCAN+rVV10": 8.94, "RPBE": 7.86, "rev-vdW-DF2": 8.6, "HSE06": 8.72}, "methods_on_the_sign": "they agree", "bonds_cut": {"C–Si": 3, "Si–H": 2}, "net_bonds_gained_by_the_rest": {"C–H": 1}, "its_ligands": "It had 1 of its 1 ligand, but by the net change it left 1 of those behind, and took 1 from other atoms.", "atoms_tried": 1, "largest_move_of_the_rest_Å": 1.93}]}, "the_modified_layer": {"about": "All in r²SCAN+rVV10, as means over each group. For the surface's own atoms, two numbers are the values before and after the modification. Bonds are judged by distance. A back bond joins two of the starting surface's atoms, other than H and terminal groups, and counts as broken once it's 25% longer or another atom has gone into it. ICOHP (more negative for a stronger covalent bond, and not a bond energy) and the bond order ICOBI come from our DFT code's own, still provisional projection, and compare only between bonds of the same elements. Bader's charges are left out where their basins are in doubt. Löwdin's depend on the projection, and show only trends.", "added_atoms": [{"atoms": "12 O, bonded to 2 Si, with at least one of those over 0.6 Å above it", "height_over_those_Å": 0.0, "Bader_charge_e": -1.7, "Löwdin_charge_e": -0.81, "O–Si": {"length_Å": 1.624, "ICOHP_eV": -8.95, "ICOBI": 0.76}}], "lowest_and_highest_added_atom_over_the_starting_top_Å": [-2.4, -2.4], "mean_distance_to_the_nearest_like_added_atom_Å": {"O": 3.07}, "the_surface's_atoms": [{"atoms": "24 Si, bonded to 1 O of the added atoms", "rise_Å": 0.35, "Bader_charge_e": [2.88, 3.04], "change_of_Löwdin_charge_e": 0.32, "back_bonds_an_atom": {"before": 3.5, "kept": 2.0, "broken": 1.5, "new": {"C": 1.0}}, "kept_back_bonds": {"to": "C", "length_Å": [1.882, 1.871], "ICOHP_eV": [-7.08, -7.31], "ICOBI": [0.834, 0.813]}}], "broken_back_bonds_in_the_cell": 48}, "levels_eV": {"about": "The edges are the highest filled and lowest empty levels on the mesh, from the vacuum over the top face. The whole slab's are often states of its untreated back, so the upper half's take only levels with a third or more of their weight above about the starting slab's middle, and can jump by 1 eV or more as a level crosses that share. They are a thin slab's, which may be surface states, and aren't the bulk's ionisation energy or electron affinity.", "edges": {"r²SCAN+rVV10": {"before": {"whole_slab": [-6.13, -3.29], "upper_half": [-6.39, -3.29]}, "after": {"whole_slab": [-3.98, -1.49], "upper_half": [-4.36, -1.49]}}, "HSE06": {"before": {"whole_slab": [-6.5, -3.08], "upper_half": [-6.76, -3.08]}, "after": {"whole_slab": [-4.39, -1.3], "upper_half": [-4.78, -0.57]}}}, "rise_of_the_vacuum_level_over_the_held_atoms'_potential": {"r²SCAN+rVV10": -2.28, "RPBE": -2.26, "rev-vdW-DF2": -2.18, "HSE06": -2.26}}, "other_structures": {"others_that_r²SCAN+rVV10_relaxed_to_within_0.01_to_0.2_eV_a_cell": 2}, "structure": {"about": "Relaxed in r²SCAN+rVV10, in Cartesian Å, and without its 60 deepest atoms.", "cell": [[10.652, 0.0, 0.0], [-5.326, 9.225, 0.0], [0.0, 0.0, 30.0]], "added": ["O 2.66 1.54 10.36", "O 7.99 1.54 10.36", "O 2.66 7.69 10.36", "O 5.33 9.22 10.36", "O 0.00 9.22 10.36", "O -2.66 7.69 10.36", "O 2.66 4.61 10.36", "O 0.00 6.15 10.36", "O 5.33 3.07 10.36", "O 5.33 6.15 10.36", "O 7.99 4.61 10.36", "O 0.00 3.07 10.36"], "others": ["H 8.88 3.07 13.66", "H -1.78 6.15 13.66", "H 6.21 7.69 13.66", "H 0.89 1.54 13.66", "H 0.89 4.61 13.66", "H -1.78 9.22 13.66", "H 3.55 3.07 13.66", "H 3.55 6.15 13.66", "H 0.89 7.69 13.66", "H 6.21 1.54 13.66", "H 6.21 4.61 13.66", "H 3.55 9.22 13.66", "C 8.88 3.07 12.56", "C -1.78 6.15 12.56", "C 6.21 7.69 12.56", "C 0.89 1.54 12.56", "C 0.89 4.61 12.56", "C -1.78 9.22 12.56", "C 3.55 3.07 12.56", "C 3.55 6.15 12.56", "C 0.89 7.69 12.56", "C 6.21 1.54 12.56", "C 6.21 4.61 12.56", "C 3.55 9.22 12.56", "Si 2.66 7.69 11.99", "Si 5.33 3.07 11.99", "Si 5.33 6.15 11.99", "Si 7.99 1.54 11.99", "Si 7.99 4.61 11.99", "Si 5.33 9.22 11.99", "Si 0.00 3.07 11.99", "Si 0.00 6.15 11.99", "Si -2.66 7.69 11.99", "Si 2.66 1.54 11.99", "Si 2.66 4.61 11.99", "Si 0.00 9.22 11.99", "Si 5.33 6.15 8.74", "Si 5.33 9.22 8.74", "Si 7.99 1.54 8.74", "Si 7.99 4.61 8.74", "Si -2.66 7.69 8.74", "Si 0.00 3.07 8.74", "Si 0.00 6.15 8.74", "Si 0.00 9.22 8.74", "Si 2.66 1.54 8.74", "Si 2.66 4.61 8.74", "Si 2.66 7.69 8.74", "Si 5.33 3.07 8.74", "C 4.44 7.69 8.13", "C 9.76 1.54 8.13", "C 7.10 3.07 8.13", "C 7.10 6.15 8.13", "C -3.55 9.22 8.13", "C -0.89 4.61 8.13", "C -0.89 7.69 8.13", "C 4.44 1.54 8.13", "C 1.78 3.07 8.13", "C 1.78 6.15 8.13", "C 1.78 9.22 8.13", "C 4.44 4.61 8.13"]}, "run_times": ["r²SCAN+rVV10 relaxation of the starting surface in our DFT code, with other functionals' single points (120 atoms): 1,669 s on 16 vCPUs (Intel Xeon).", "r²SCAN+rVV10 relaxations of a gas in our DFT code, with other functionals' single points, 8 runs (1 to 3 atoms): 29 to 800 s each on 8 vCPUs (AMD EPYC).", "r²SCAN+rVV10 relaxations with the treatment undone, in our DFT code (120 atoms): 89 s on 16 vCPUs (AMD EPYC).", "r²SCAN+rVV10 relaxations of the surfaces that products leave behind, in our DFT code, with other functionals' single points, 3 runs (118 to 130 atoms): 731 to 7,365 s each on 16 vCPUs (AMD EPYC, Intel Xeon).", "HSE06 single points in our DFT code, from r²SCAN+rVV10's states (120 atoms): 1,717 s on 32 vCPUs (Intel Xeon).", "HSE06 single points in our DFT code, from r²SCAN+rVV10's states, 2 runs (118 to 132 atoms): 40 to 112 s each on one H100.", "basin hopping on the learned potentials PET-MAD-XS and PET-MAD-S (1.6), 3 runs (132 atoms): 2,800 to 5,488 s each on 16 vCPUs (AMD EPYC, Intel Xeon).", "random changes to structures, with no calculation: 11 s on 4 vCPUs (AMD EPYC).", "relaxations with a learned potential, and not DFT, 2 runs (132 atoms): 1 to 23 s each on one shared H100.", "r²SCAN+rVV10 relaxations of a coverage's candidates in our DFT code, with other functionals' single points (132 atoms): 3,242 s on 16 vCPUs (Intel Xeon)."]}